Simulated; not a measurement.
{"formula": "CaMgSi2O6", "space_group": "C2/c", "property": "relaxed structure and ground state", "method": {"name": "BEEF-vdW", "program": "VASP 6.6.1", "in_general": "The crystal is relaxed with density functional theory in VASP, a plane-wave PAW code, using BEEF-vdW, a nonlocal van der Waals functional that was trained on molecules, solids and surfaces, with spin. DFT starts from a learned potential's guess (PET-MAD or PET-OMat) where that lies near the starting structure, and from the starting structure too where the guess goes far. A few collinear magnetic orders are tried wherever a moment survives, and the relaxation keeps the starting symmetry unless such an order lowers it. All this is at 0 K, for perfectly ordered crystals, without zero-point energy, spin–orbit coupling or a Hubbard U. VASP gives the energies, forces and stresses, and our own optimiser moves the atoms and the cell, with the stress corrected for the finite cutoff."}, "structure": {"cell": {"a": 9.9, "b": 9.045, "c": 5.327, "beta": 106.18}, "sites": [["Ca", "4e", 0, 0.2004, 0.25], ["Mg", "4e", 0, 0.593, 0.25], ["Si", "8f", 0.214, 0.0929, 0.768], ["O", "8f", 0.1161, 0.4121, 0.1431], ["O", "8f", 0.1376, 0.2479, 0.6794], ["O", "8f", 0.1507, 0.0165, 0.0008]], "relaxed_in": "BEEF-vdW", "starting_structure": "a measured one from the Crystallography Open Database", "before_relaxation": {"space_group": "C2/c", "cell": {"a": 9.74, "b": 8.917, "c": 5.25, "beta": 105.87}, "sites": [["Ca", "4e", 0, 0.1985, 0.25], ["Mg", "4e", 0, 0.5919, 0.25], ["Si", "8f", 0.2138, 0.0932, 0.7706], ["O", "8f", 0.1155, 0.4131, 0.1419], ["O", "8f", 0.1391, 0.2502, 0.6822], ["O", "8f", 0.1493, 0.0174, 0.0046]]}}, "values": {"volume_Å3_per_atom": 11.45, "density_g_per_cm3": 3.14, "formation_energy_eV_per_atom": -2.963, "band_gap_eV": 5.18, "least_direct_gap_eV": 5.18, "magnetic_order": "none"}, "measured": ["Measured at an unlisted temperature: a = 9.740 Å, b = 8.917 Å, c = 5.250 Å and β = 105.87° (Thompson and Downs, American Mineralogist, 2007; COD 1000007). The relaxed volume is 4.5% larger. In the measured cell, the relaxed fractional coordinates put every atom within 0.03 Å of its measured place."], "notes_on_the_results": {"notes": ["Relaxed CaMgSi₂O₆: space group C2/c, 20 atoms in the primitive cell, 11.45 Å³ per atom, 3.14 g/cm³", "Neighbours: Ca has 8 O at 2.35 to 2.80 Å. Mg has 6 O (4 at 2.09 and 2 at 2.17 Å) [MgO₆ octahedron, angles 82 to 94°]. Si has 4 O at 1.60 to 1.70 Å [SiO₄ tetrahedron, angles 103 to 119°]. O1 has 1 Si at 1.62 Å, 2 Mg at 2.09 and 2.17 Å and 1 Ca at 2.38 Å. O2 has 1 Si at 1.60 Å, 1 Mg at 2.09 Å and 1 Ca at 2.35 Å. O3 has 2 Si at 1.68 and 1.70 Å (137° apart) and 2 Ca at 2.60 and 2.80 Å. The shortest Ca–Si distance is 3.13 Å, Si–Si 3.15 Å, Mg–Mg 3.15 Å, Mg–Si 3.25 Å and Ca–Mg 3.25 Å.", "Formation energy: −2.963 eV per atom, from fcc Ca (space group Fm-3m), hcp Mg (space group P6_3/mmc), Si (space group Fd-3m) and O₂ molecules.", "Magnetism: no moments survive from a start with parallel spins.", "Band gap (BEEF-vdW): 5.18 eV, direct, at Γ."]}, "run_times": {"this_calculation": ["VASP, BEEF-vdW single point, 2 runs (20 atoms): 40 s (24 k-points, spin-polarised, light settings) and 2.1 min (90 k-points) on 32 vCPUs.", "The learned potential PET-OMat, finite-difference Hessian to precondition DFT's relaxation (20 atoms): 14 s on 4 vCPUs (AMD EPYC).", "VASP, BEEF-vdW relaxation (20 atoms, 24 k-points, 4 steps): 1.7 min on 32 vCPUs (Intel Xeon).", "VASP, BEEF-vdW single point with band energies (20 atoms, 45 k-points, bands at 101 k-points): 2.0 min on 32 vCPUs (Intel Xeon).", "Together these used 3.5 vCPU-hours."]}}